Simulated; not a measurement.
{"series": "Exchange of NEt2 in Ga(NEt2)3 with a co-reactant, in the gas", "what_changes": "the co-reactant", "about": "These values are gathered from the members' own records, and the series may have further members that aren't given here. A pair of members is compared in the methods that have both. The methods disagree on it if two put it in opposite orders, each by more than any stated margin, and it's otherwise too close to tell if one is within that margin. Signs are counted likewise. A percentage is null where the mean size is within the margin. Agreement between methods doesn't show that they're right.", "quantities": [{"quantity": "the reaction's enthalpy at 298 K, in kJ/mol", "methods_and_checks": ["Single points, in Gaussian bases, on PBE0-D3(BJ) structures, with shared vibrational and spin–orbit terms. CCSD(T) is in a triple-zeta basis, with MP2's correction to quadruple zeta. A member may never have been made. The check that follows covers only the members that are marked as within it. On 30 measured exchange enthalpies (nearly all the mean, per ligand, of replacing all of a centre's halides, methyls or hydrides with HF or water), ωB97M-V is off by a mean of 5 kJ/mol (11%), and passes the marks that were set beforehand."], "members": [{"member": "HF, which leaves F on the centre and gives H–NEt2", "ωB97M-V": -62.1, "PBE0-D3(BJ)": -62.1, "r²SCAN-D4": -68.4, "ωB97M(2)": -63.6, "CCSD(T)": -57.4}, {"member": "NH3, which leaves NH2 on the centre and gives H–NEt2", "ωB97M-V": -3.3, "PBE0-D3(BJ)": -4.8, "r²SCAN-D4": -4.0, "ωB97M(2)": -4.4, "CCSD(T)": -3.9}, {"member": "H2O, which leaves OH on the centre and gives H–NEt2", "ωB97M-V": -23.5, "PBE0-D3(BJ)": -24.2, "r²SCAN-D4": -27.9, "ωB97M(2)": -26.4, "CCSD(T)": -23.6}, {"member": "H2S, which leaves SH on the centre and gives H–NEt2", "ωB97M-V": -59.2, "PBE0-D3(BJ)": -67.2, "r²SCAN-D4": -63.7, "ωB97M(2)": -61.8, "CCSD(T)": -59.5}], "agreement": {"margin": 4.0, "all methods": {"on_each_member's_sign": {"agree": 3, "disagree": 0, "too_close_to_tell": 1}, "on_each_pair's_order": {"agree": 5, "disagree": 1}}, "PBE0-D3(BJ) against ωB97M-V": {"on_each_member's_sign": {"agree": 3, "disagree": 0, "too_close_to_tell": 1}, "on_each_pair's_order": {"agree": 5, "disagree": 0, "too_close_to_tell": 1}, "mean_difference": -2.55, "mean_absolute_difference_as_percent_of_the_mean_size": 6.9, "mean_absolute_difference_in_changes_between_members_as_percent_of_their_mean_size": 11.7}, "r²SCAN-D4 against ωB97M-V": {"on_each_member's_sign": {"agree": 3, "disagree": 0, "too_close_to_tell": 1}, "on_each_pair's_order": {"agree": 5, "disagree": 0, "too_close_to_tell": 1}, "mean_difference": -3.98, "mean_absolute_difference_as_percent_of_the_mean_size": 10.7, "mean_absolute_difference_in_changes_between_members_as_percent_of_their_mean_size": 8.0}, "ωB97M(2) against ωB97M-V": {"on_each_member's_sign": {"agree": 3, "disagree": 0, "too_close_to_tell": 1}, "on_each_pair's_order": {"agree": 5, "disagree": 0, "too_close_to_tell": 1}, "mean_difference": -2.02, "mean_absolute_difference_as_percent_of_the_mean_size": 5.5, "mean_absolute_difference_in_changes_between_members_as_percent_of_their_mean_size": 3.1}, "CCSD(T) against ωB97M-V": {"on_each_member's_sign": {"agree": 3, "disagree": 0, "too_close_to_tell": 1}, "on_each_pair's_order": {"agree": 5, "disagree": 0, "too_close_to_tell": 1}, "mean_difference": 0.925, "mean_absolute_difference_as_percent_of_the_mean_size": 3.8, "mean_absolute_difference_in_changes_between_members_as_percent_of_their_mean_size": 7.6}}}, {"quantity": "the saddle point's enthalpy over the separate reactants at 298 K, in kJ/mol", "methods_and_checks": ["Single points, in Gaussian bases, on PBE0-D3(BJ) structures, with shared vibrational and spin–orbit terms. CCSD(T) is in a triple-zeta basis, with MP2's correction to quadruple zeta. A member may never have been made. The check that follows covers only the members that are marked as within it. A check on 9 measured activation energies (of β-hydride elimination from alkyls of B, Al and Ga, and of the decay of SiH4, Si2H6 and GeH4) missed its marks, as only 5 gave a saddle in PBE0. With ωB97M-V added for such saddles, 9 of the same cases give one, and ωB97M-V is off by a mean of 10 kJ/mol (6.3%), and most on Si2H6, whose saddle lies under its products. Its changes between like molecules are 83% off, and too few are clear for a verdict. Any complex of the two reactants isn't calculated here. Where a Lewis acid meets a base such as NH3 or H2O, the barrier from their complex can be higher by 100 kJ/mol or more."], "members": [{"member": "HF, which leaves F on the centre and gives H–NEt2", "note": "The saddle lies below the separate reactants, which first bind to each other.", "ωB97M-V": -48.0, "PBE0-D3(BJ)": -51.4, "r²SCAN-D4": -57.6, "ωB97M(2)": -45.7}, {"member": "NH3, which leaves NH2 on the centre and gives H–NEt2", "note": "The saddle lies below the separate reactants, which first bind to each other. In enthalpy the saddle lies below the separate products, so parting those takes more than this barrier.", "ωB97M-V": -5.4, "PBE0-D3(BJ)": -15.2, "r²SCAN-D4": -16.8, "ωB97M(2)": -3.3}, {"member": "H2O, which leaves OH on the centre and gives H–NEt2", "note": "The saddle lies below the separate reactants, which first bind to each other. In enthalpy the saddle lies below the separate products, so parting those takes more than this barrier.", "ωB97M-V": -27.2, "PBE0-D3(BJ)": -31.7, "r²SCAN-D4": -37.6, "ωB97M(2)": -24.7}, {"member": "H2S, which leaves SH on the centre and gives H–NEt2", "note": "The saddle lies below the separate reactants, which first bind to each other.", "ωB97M-V": -4.3, "PBE0-D3(BJ)": -15.6, "r²SCAN-D4": -16.8, "ωB97M(2)": -3.0}], "agreement": {"margin": 4.0, "all methods": {"on_each_member's_sign": {"agree": 2, "disagree": 0, "too_close_to_tell": 2}, "on_each_pair's_order": {"agree": 5, "disagree": 0, "too_close_to_tell": 1}}, "PBE0-D3(BJ) against ωB97M-V": {"on_each_member's_sign": {"agree": 4, "disagree": 0}, "on_each_pair's_order": {"agree": 5, "disagree": 0, "too_close_to_tell": 1}, "mean_difference": -7.25, "mean_absolute_difference_as_percent_of_the_mean_size": 34.2, "mean_absolute_difference_in_changes_between_members_as_percent_of_their_mean_size": 19.0}, "r²SCAN-D4 against ωB97M-V": {"on_each_member's_sign": {"agree": 4, "disagree": 0}, "on_each_pair's_order": {"agree": 5, "disagree": 0, "too_close_to_tell": 1}, "mean_difference": -11.0, "mean_absolute_difference_as_percent_of_the_mean_size": 51.7, "mean_absolute_difference_in_changes_between_members_as_percent_of_their_mean_size": 6.3}, "ωB97M(2) against ωB97M-V": {"on_each_member's_sign": {"agree": 2, "disagree": 0, "too_close_to_tell": 2}, "on_each_pair's_order": {"agree": 5, "disagree": 0, "too_close_to_tell": 1}, "mean_difference": 2.05, "mean_absolute_difference_as_percent_of_the_mean_size": 9.7, "mean_absolute_difference_in_changes_between_members_as_percent_of_their_mean_size": 2.5}}}]}